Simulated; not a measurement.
{"formula": "MgSi2B12", "space_group": "Pnma", "property": "point defect", "of": {"defect": "Sb on Si's site", "site": ["Si", "4c", 0.4155, 0.25, 0.1012]}, "method": {"name": "HSE06 supercell at one k-point, with the atoms held where r²SCAN left them after a search in PBEsol, and corrected for its size", "program": "VASP 6.6.1, with our DFT code for the band gap and the permittivities, and pydefect 0.10.1 for the correction"}, "notes": ["Charges from +1 to −1 were calculated, in a supercell of 120 atoms whose images lie 10.4 Å apart. There, at one mean-value k-point, away from Γ, VASP relaxed eleven defect structures with PBEsol, and then, with r²SCAN, the best at each charge that the defect held. A relaxation stops, often at its first step in the second functional, once it is predicted to gain under 4 meV more in the first or 8 meV in the second, and that gain is counted. One that runs out of steps may have up to 50 meV left. The size correction (after Kumagai and Oba) uses a static permittivity of 9.2 to 11.9 by axis. Of two sites it is on the one that is lowest at a charge of +1, by 0.38 eV in PBEsol. Its other charges were started only there, and on another site its levels may differ.", "Only the nearest neighbours are listed, so longer bonds may be left out.", "The remaining notes are on the crystal's structure and ground state.", "The gap in r²SCAN is typically 20 to 30% too narrow, by our tests."], "caution": "Some of these results are doubtful; see the notes after them.", "structure": {"cell": {"a": 11.003, "b": 6.113, "c": 8.377}, "sites": [["Mg", "4c", 0.0709, 0.25, 0.1589], ["Si", "4c", 0.0817, 0.25, 0.8679], ["Si", "4c", 0.4155, 0.25, 0.1012], ["B", "4c", 0.1007, 0.25, 0.4454], ["B", "4c", 0.1534, 0.25, 0.6487], ["B", "4c", 0.3526, 0.25, 0.3454], ["B", "4c", 0.403, 0.25, 0.5569], ["B", "8d", 0.1693, 0.5148, 0.9668], ["B", "8d", 0.1728, 0.017, 0.5301], ["B", "8d", 0.2082, 0.5919, 0.1662], ["B", "8d", 0.213, 0.091, 0.3335]], "relaxed_in": "r²SCAN", "starting_structure": "a measured one from the Crystallography Open Database"}, "values": {"host_band_gap_eV": 2.64, "stable_charges": [1, 0], "further_charges_may_be_stable": true, "transition_levels": [{"charges": "+1/0", "above_valence_band_eV": 2.55, "below_conduction_band_eV": 0.09, "kind": "shallow donor"}]}, "ground_state": {"method": "r²SCAN", "program": "our DFT code", "energy_above_hull_meV_per_atom": 0, "magnetic_order": "none"}, "notes_on_the_results": {"notes": ["VASP then ran HSE06 on two of the defect's structures and on the perfect cell, with the atoms held. Those are the states that were stable in r²SCAN or might become so, and the hybrid hasn't tested any other charge. The valence-band top is the perfect cell's highest level, moved by r²SCAN's step from its k-point to the true top, and the gap of 2.6 eV is HSE06's by our DFT code.", "As the Fermi level rises through the gap, the defect's charge goes from +1 to 0. (+1/0) is shallow: no deeper state of its electron was found, and a hydrogen-like model with a calculated band mass of 0.69 free-electron masses binds it by roughly 0.093 eV. No negative state was found to be stable in the gap.", "Counting from the valence-band top, the study from r²SCAN's energies, in the same gap, has (+1/0) shallow, about 0.093 eV from the conduction-band bottom by a hydrogen-like model.", "At a charge of +1, it has 4 B at 2.13 to 2.28 Å, where Si had 4 B at 1.99 to 2.16 Å.", "In HSE06 some of the charge is in a band at a charge of 0, so that state is left out.", "At a charge of −1 the extra electrons spread widely from each of the search's usual starting structures that settled in PBEsol, whose conduction band lies too low. So four distorted starting structures were relaxed again at a k-point where that band lies 0.43 eV higher. None gave a settled structure with those electrons localised in the gap. A DX centre isn't ruled out.", "These further numbers aren't settled. A state at a charge of 0 isn't counted, since some of the charge is in a band. If it is counted, then by HSE06's own states, at +1 and 0, (+1/0) lies 0.08 eV inside the conduction band. The energy of so spread an electron depends on the cell. At its one k-point, the perfect crystal's lowest empty level lies 0.43 eV above the conduction-band bottom, and the electron gains up to 0.12 eV by exchange with itself.", "A shallow level's depth isn't the hybrid's own, since the model takes its mass and permittivity from the study in r²SCAN. HSE06 often makes so wide a gap too narrow, by a few tenths of an eV or, in the widest, by over 2 eV, so levels may lie further from one edge or both than is given, and one just inside the true gap may be missed."], "on_the_method": {"known_error": "Twenty donors' levels were 0.13 eV from measured ones on average, but the eight deeper than 0.1 eV were 0.3 off and the worst 1.2."}}, "run_times": {"this_property": ["Our DFT code, r²SCAN single point (60 atoms, 16 k-points): 11 s on 4 vCPUs (AMD EPYC).", "Our DFT code, HSE06 single point with band energies (60 atoms, 16 k-points, bands at 4 k-points): 3.1 min on 32 vCPUs (AMD EPYC).", "Our DFT code, r²SCAN single point with band energies (60 atoms, 54 k-points, bands at 4 k-points): 25 s on 16 vCPUs (Intel Xeon).", "Our DFT code, r²SCAN DFPT Γ-point phonons, permittivity and Born charges with their ground state (60 atoms, 36 k-points, further k-points of its own for the field's response): 2.7 min on 16 vCPUs (Intel Xeon).", "pydefect, finite-size charge corrections, 11 runs: 2 to 3 s each on 4 vCPUs, summing to 32 s.", "Its runs, timed or not, include those on the perfect crystal, and the semilocal search for the defect's structures."]}}